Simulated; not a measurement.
{"formula": "Sc5Ge3C", "space_group": "P6_3/mcm", "property": "relaxed structure and formation energy", "method": {"name": "r²SCAN", "program": "dft", "known_error": "On alloys and other crystals with few anions or none in our tests, it missed measured formation enthalpies by 0.05 eV per atom and volumes by 1.5% on average. Its competing phases and elements may have used any of our builds. Put on one zero, their energies agreed within 0.13 meV per atom in nine of ten, but about one magnetic run in fifty ended in another state."}, "notes": ["A learned potential took the relaxation's first steps, and DFT finished it. No distortion of lower symmetry was looked for, except any that an order of spins or orbitals brings, so the crystal may be unstable against one.", "The hull is built from a list of measured and predicted phases of these elements, in the same method. Most of those were relaxed by a learned potential and then loosely by DFT, which in a few left the potential's cell as it was.", "In our tests the cohesive energies of 22 transition metals missed by 0.4 eV per atom on average, and a compound carries its elements' errors in proportion.", "The states at the Fermi level are averaged over about 0.1 eV.", "A label such as Sc1 counts that element's sites, in the structure's order.", "The formation energy is relative to hcp Sc (ferromagnetic in r²SCAN, unlike the real metal; the moments lower that metal by about 40 meV per Sc atom), diamond Ge and graphite.", "Our list of phases has no other structure of this formula, so none was compared."], "caution": "Some of these results are doubtful; see the notes after them.", "values": {"formation_energy_eV_per_atom": -0.886, "energy_above_hull_meV_per_atom": 4, "cohesive_energy_eV_per_atom": 5.26, "band_gap_eV": 0.0, "states_at_fermi_level_per_eV_per_atom": 0.62, "unenhanced_sommerfeld_coefficient_mJ_per_K2_per_mol_of_atoms": 1.46, "density_g_per_cm3": 4.63, "volume_Å3_per_atom": 18.12, "magnetic_order": "ferromagnetic", "kind_of_order_is_decided_in_this_method": false, "net_moment_μB_per_formula_unit": 0.26, "dimensions_of_bonding": 3, "is_polar": false, "nearest_neighbours_Å": {"Sc–C": 2.29, "Sc–Ge": 2.83}, "neighbours": {"Sc1": "6 Ge at 2.83 Å and 8 Sc (2 at 2.97 and 6 at 3.54 Å)", "Sc2": "2 C at 2.29 Å (81° apart), 5 Ge (2 at 2.83, 1 at 2.96 and 2 at 3.34 Å) and 10 Sc (2 at 3.01, 4 at 3.44 and 4 at 3.54 Å)", "Ge": "9 Sc (6 at 2.83, 1 at 2.96 and 2 at 3.34 Å) and 2 Ge at 3.30 Å", "C": "6 Sc at 2.29 Å [CSc₆ octahedron, angles 82 to 98°]"}, "lowest_mixture_of_other_formulas": [{"formula": "Sc4Ge2C", "space_group": "I4/mmm", "share_of_atoms": 0.778, "formation_energy_eV_per_atom": -0.89, "structure_is_from": "OQMD"}, {"formula": "ScGe", "space_group": "Cmcm", "share_of_atoms": 0.222, "formation_energy_eV_per_atom": -0.895, "structure_is_from": "the Materials Project"}], "energy_above_that_mixture_meV_per_atom": 4}, "structure": {"cell": {"a": 7.959, "c": 5.944}, "sites": [["Sc", "4d", "1/3", "2/3", 0], ["Sc", "6g", 0.2183, 0, 0.25], ["Ge", "6g", 0.5904, 0, 0.25], ["C", "2b", 0, 0, 0]], "relaxed_in": "r²SCAN", "before_relaxation": {"source": "a guess, made by putting other elements into another crystal's structure, and relaxing or resizing it with learned potentials", "space_group": "P6_3/mcm", "cell": {"a": 7.954, "c": 5.943}, "sites": [["Sc", "4d", "1/3", "2/3", 0], ["Sc", "6g", 0.2175, 0, 0.25], ["Ge", "6g", 0.5882, 0, 0.25], ["C", "2b", 0, 0, 0]]}}, "notes_on_the_results": {"notes": ["The relaxed crystal is itself among the listed phases, one built by analogy with a form of Lu₅Ge₃C.", "The magnetic order is undecided, since the lowest states are too close to rank with confidence. DFT often gives a metal weak moments that the real one lacks, so this one's may not be real."]}, "run_times": {"relaxation_and_ground_state": ["The learned potential PET-MAD, first guess at the structure, which DFT may not use (18 atoms): 11 s on 4 vCPUs (AMD EPYC).", "r²SCAN single point, 6 runs (18 atoms): from 12 s (150 k-points, light settings) to 41 s (150 k-points, spin-polarised, light settings) on 4 vCPUs (AMD EPYC), summing to 2.6 min.", "r²SCAN single point, 5 runs: from 11 s (18 atoms, 441 k-points) to 91 s (36 atoms, 75 k-points, spin-polarised, light settings) on 16 vCPUs (AMD EPYC), summing to 4.0 min.", "r²SCAN relaxation, 2 runs (18 atoms, 4 steps): 16 s (441 k-points) and 23 s (175 k-points, spin-polarised) on 16 vCPUs (AMD EPYC).", "r²SCAN single point with band energies (18 atoms, 441 k-points, bands at 92 k-points, spin-polarised): 46 s on 16 vCPUs (AMD EPYC).", "Together these used 98 vCPU-minutes."]}}